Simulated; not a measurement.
{"formula": "Rb2MoS3", "space_group": "P-1", "property": "refractive index and optical absorption", "method": {"name": "r²SCAN+rVV10 by independent particles, moved to HSE06's gap, without excitons, local fields, phonons or spin–orbit coupling", "program": "dft", "known_error": "We have no test on magnets, and in our tests on 54 other crystals with direct gaps over 1.2 eV, it missed the refractive index measured below the gap by 3% on average."}, "notes": ["The onsets share the error of HSE06's gap. In our one test on a magnet of a 4d or 5d metal HSE06's gap was about 2 eV wider than the measured one, and in 44 magnetic insulators of 3d metals it missed by 0.7 eV on average.", "Coordinates of k are in the reciprocal axes of the conventional cell.", "The remaining notes are on the crystal's structure and ground state.", "Without a U, the gap in r²SCAN+rVV10 of a compound with moments on an open d shell can be several times too narrow.", "r²SCAN+rVV10 can choose the wrong magnetic order, or give one to a crystal that really has none."], "caution": "Some of these results are doubtful; see the notes after them.", "values": {"refractive_index_at_long_wavelengths": 2.25, "electronic_permittivity": 5.07, "refractive_index_at_589_nm": 2.39, "refractive_index_at_589_nm_by_polarisation": {"at 9° from a": 1.94, "at 39° from b": 2.13, "at 33° from c": 2.97}, "birefringence_at_long_wavelengths": 0.302, "birefringence_at_589_nm": 1.034, "abbe_number": null, "onset_of_direct_absorption_at_1_per_μm_eV": 1.46, "onset_above_band_gap_eV": 0.09, "onset_of_direct_absorption_at_10_per_μm_eV": 1.49, "direct_absorption_at_589_nm_per_μm": 2.5, "efficiency_of_an_ideal_solar_cell_0.5_μm_thick_by_direct_absorption_percent": 28.0}, "structure": {"cell": {"a": 6.917, "b": 7.43, "c": 8.579, "alpha": 73.12, "beta": 68.44, "gamma": 64.61}, "sites": [["Rb", "2i", 0.0847, 0.1964, 0.1395], ["Rb", "2i", 0.3295, 0.5731, 0.3088], ["Mo", "2i", 0.3801, 0.0508, 0.6666], ["S", "2i", 0.1744, 0.3666, 0.7237], ["S", "2i", 0.2657, 0.959, 0.4907], ["S", "2i", 0.3873, 0.8253, 0.9054]], "relaxed_in": "r²SCAN+rVV10", "starting_structure": "a calculated one from the Open Quantum Materials Database"}, "ground_state": {"method": "r²SCAN+rVV10", "program": "dft", "energy_above_hull_meV_per_atom": 26, "magnetic_order": "antiferromagnetic"}, "notes_on_the_results": {"notes": ["Every transition is moved up by 0.80 eV, which makes the least direct gap 1.46 eV, as in HSE06. The band gap in HSE06 is 1.37 eV, and without phonons nothing is absorbed between the two.", "The transition across r²SCAN+rVV10's least direct gap, at a point near k = (0.08, −0.43, 0.08), is weak: its Kane energy 2|p|²/m is 0.08 eV, as a mean over polarisations. The first transition at that point whose mean Kane energy is 1 eV or more lies 2.74 eV higher. But absorption is strong just above that gap, so the transition across the least direct gap doesn't describe the edge.", "Up to 8 eV, the mean ε₂, smoothed by 0.1 eV, has 6 peaks, of which the lowest in energy and the most prominent are 2.5 at 1.6 eV, 2.4 at 2.3 eV, 6.7 at 4.4 eV and 5.5 at 6.2 eV.", "Light of 589 nm lies above the direct gap, so the index there is the real part of a complex one, which we haven't tested and which can change fast with the wavelength. The mean index doesn't rise from 656 nm to 486, where it is 2.27 and 2.11, so it has no Abbe number.", "Sunlight (AM1.5G) offers 34.0 mA/cm² above the band gap of 1.37 eV, of which a film 500 nm thick on a mirror, with no reflection at its front, absorbs 28.4 by direct transitions. With only the radiative loss of a perfect absorber with that gap, a film's efficiency would be 28.0%. That is as uncertain as the absorption near the edge.", "The shift exceeds the gap that it corrects, so the strength of the absorption near the edge is uncertain. Where that absorption is strong, the index is uncertain too, even at long wavelengths. In a magnet one shift for all transitions is crude, and those within an ion's own shell, which colour many such crystals, are missing.", "HSE06 can hold up moments and open a false gap in a compound of a 4d or 5d metal that is really a metal, as many ruthenates and molybdates are."]}, "run_times": {"this_property": ["HSE06 single point with band energies (12 atoms, 3×3×3 k-mesh, bands at 9 k-points, spin-polarised): 34 s on 16 vCPUs (AMD EPYC).", "r²SCAN+rVV10 single point with independent-particle optics (12 atoms, 120 k-points, 60-point k-mesh for the optics, 125 bands, k·p interpolation between the k-points, spin-polarised): 90 s on 16 vCPUs (Intel Xeon).", "r²SCAN+rVV10 single point with independent-particle optics (12 atoms, 120 k-points, 1 k-point for the optics, 30 empty bands, spin-polarised): 51 s on 16 vCPUs (AMD EPYC).", "Together these used 47 vCPU-minutes."]}}